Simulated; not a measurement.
{"formula": "SrAu4Ga", "space_group": "Cmcm", "property": "Bader charges", "method": {"name": "r²SCAN, with Bader's analysis of the density", "program": "our DFT code", "known_error": "In our tests on over 100 crystals, our DFT code's and VASP's mean charges of an element differed by 0.01 e in the median, and by about 0.3 e at most, in perchlorates, where our DFT code's match a calculation with all the electrons."}, "notes": ["Sites are numbered by element in the order of the structure's list, and are given only where an element's atoms differ by 0.05 e or more.", "A Bader charge is not an oxidation state: in a salt it's usually smaller, and in an alloy it also counts how the atoms share the space.", "Our own script averages the atoms' charges, and gives any maximum of the density on a bond between two like atoms of a non-metal or metalloid to those atoms.", "Electrons between the atoms, as in an electride, count as an atom's unless the density has a maximum there.", "The values leave out spin–orbit coupling."], "structure": {"cell": {"a": 4.356, "b": 16.563, "c": 6.873}, "sites": [["Sr", "4c", 0, 0.3892, 0.25], ["Au", "4a", 0, 0, 0], ["Au", "4c", 0, 0.5765, 0.25], ["Au", "8f", 0, 0.1728, 0.0493], ["Ga", "4c", 0, 0.7361, 0.25]], "relaxed_in": "r²SCAN", "starting_structure": "a calculated one from the Alexandria database"}, "values": {"mean_charges_e": {"Sr": 1.45, "Au": -0.51, "Ga": 0.6}, "charges_of_unlike_sites_e": {"Au1": -0.42, "Au2": -0.39, "Au3": -0.62}, "mean_basin_volumes_Å3": {"Sr": 17.3, "Au": 23.2, "Ga": 13.9}}, "ground_state": {"method": "r²SCAN", "program": "our DFT code", "energy_above_hull_meV_per_atom": 93, "magnetic_order": "none"}, "run_times": {"this_property": ["Our DFT code, r²SCAN single point with Bader charges (12 atoms, 360 k-points): 19 s on 16 vCPUs (Intel Xeon)."]}}